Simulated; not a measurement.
{"material": "amorphous Hf₀.₅Si₀.₅O₁.₂₂N₀.₅₂ on Si", "family": "amorphous insulators on silicon, germanium and other cubic channels", "design": {"channel": "Si", "host": "Si", "guest": "Hf", "share": 0.5, "nitrogen": 0.3}, "what": "one periodic stack of amorphous Hf₀.₅Si₀.₅O₁.₂₂N₀.₅₂ and Si(001), with two interfaces", "formula": "Hf23N28O66Si111", "method": "A stack is periodic, with two abrupt interfaces on Si(001), and has no native oxide, interlayer, hydrogen or fixed charge. The insulator has just enough extra anions to take the electrons of the faces' cut bonds. The insulator was melted and quenched between the faces by the learned potential PET-MAD, with every mass set to 25 u, under restraints that keep the channel whole, its back bonds free of anions, the anions apart and the film unpolarised. Then r²SCAN relaxed it for up to about eight steps at one k-point, with the channel's inner planes held, and lined up the two sides by the potentials at their atoms. The insulator's edges are medians over 6 cells of the glass alone, which PET-MAD quenched and r²SCAN relaxed. They are from PBE0 with 1/ε∞ of exact exchange, in one snapshot of PET-MAD's zero-point and 300 K vibrations. The channel's edges are HSE06's at r²SCAN's lattice, with the valence edge raised as spin–orbit coupling raises r²SCAN's. The code is our DFT code, but for the channel's lattice and spin–orbit shift and the glass's ε∞, which are VASP's.", "check_against_measurements": {"summary": "This method failed its check, against internal photoemission from one group on 12 channels and photoemission from seven groups on silicon. Between channels, a change in the insulator's conduction edge over the channel's valence edge was 0.68 eV off (root mean square), where 0.5 was allowed and predicting no change gives 0.70. A change of insulator was 0.69 eV off for electrons, against 0.64, and 0.87 for holes, against 0.92. Without silica, both were about twice as far off as predicting no change. Against internal photoemission, the conduction edges of insulators other than silica lay 0.5 eV too low on silicon, on average, and 0.5 eV too high on germanium. Barriers for holes were 0.7 eV too high on average, and Al₂O₃'s and HfO₂'s on silicon 0.9 to 2.3 eV too high. Nine of the alloy channels weren't compared, SiGe among them. The channel's gap, which the barrier for electrons subtracts, is unchecked, as are the density, the permittivity and the bonds.", "properties": {}}, "caveats": ["The potential feels no long-range field, and it sets where the ions near the interface end up, and so the interface's dipole. Melting eight pairs again in r²SCAN moved their mean barriers by up to 0.7 eV, and the standard errors leave that out.", "A stack has a gap if r²SCAN gives it over 0.3 eV at its one k-point. The others are averaged in, and the mean is unsound if they are the majority.", "By our own rule, a cell is partly crystallised if its cations' strongest Bragg peak is over half a perfect crystal's. Glassy ones have 0.15 to 0.4 of it, and some lie between.", "The hybrid's gaps of these glasses can miss those of real films by about 2 eV either way. Silica's is 9.9 eV against a measured 8.9 (Afanas'ev and Stesmans, 2000)."], "against_photoemission": "This very pair wasn't compared. In the check's Si₀.₅₇Hf₀.₄₃O₁.₂₆N₀.₄₉ on Si, the insulator's conduction edge over the channel's valence edge is 0.38 eV above one group's measured value, and the barrier for holes is 0.60 eV above one group's measured value. Nitrogen moves the valence edge, and this design may miss by another amount.", "this_stack": {"electron_barrier_ev": 1.264, "hole_barrier_ev": 3.109, "r2scan_gap_at_one_k_point_ev": 1.161}, "mean_of_all_stacks": {"electron_barrier_ev": 1.507, "hole_barrier_ev": 2.865, "percent_with_a_gap": 80.0}, "partly_crystallised": false, "strongest_bragg_peak_of_the_cations": 0.194, "mean_atom_of_the_channel_faces": {"bonds_to_insulator_anions": 2.0, "bonds_to_insulator_cations": 0.0, "bonds_along_the_face": 0.0, "share_with_under_four_bonds": 0.062}, "largest_force_left_ev_angstrom": 0.103, "quench_ps": 13.8, "structure_from_learned_potential": {"lattice_angstrom": [[10.88, 0.0, 0.0], [0.0, 10.88, 0.0], [0.0, 0.0, 30.063]], "sites_fractional": [["Si", 0.0324, 0.0074, 0.4573], ["Si", 0.2246, 0.2343, 0.4489], ["Si", 0.9357, 0.4455, 0.458], ["Si", 0.2546, 0.7369, 0.4581], ["Si", 0.5297, 0.0603, 0.456], ["Si", 0.7412, 0.2382, 0.4527], ["Si", 0.5654, 0.5234, 0.4593], ["Si", 0.7431, 0.7325, 0.4365], ["Si", 0.1071, 0.3752, 0.4101], ["Si", 0.3761, 0.1321, 0.4067], ["Si", 0.1289, 0.8626, 0.4102], ["Si", 0.3996, 0.6282, 0.4142], ["Si", 0.6334, 0.3739, 0.4063], ["Si", 0.8758, 0.1109, 0.4111], ["Si", 0.6171, 0.8896, 0.4084], ["Si", 0.8747, 0.6007, 0.4008], ["Si", 0.9935, 0.2458, 0.3633], ["Si", 0.2519, 0.9956, 0.3638], ["Si", 0.0007, 0.7441, 0.3626], ["Si", 0.2519, 0.5021, 0.3674], ["Si", 0.5, 0.2544, 0.3618], ["Si", 0.7515, 0.9979, 0.3621], ["Si", 0.501, 0.7557, 0.3629], ["Si", 0.7443, 0.4929, 0.3572], ["Si", 0.125, 0.125, 0.3167], ["Si", 0.375, 0.375, 0.3167], ["Si", 0.125, 0.625, 0.3167], ["Si", 0.375, 0.875, 0.3167], ["Si", 0.625, 0.125, 0.3167], ["Si", 0.875, 0.375, 0.3167], ["Si", 0.625, 0.625, 0.3167], ["Si", 0.875, 0.875, 0.3167], ["Si", 0.0, 0.0, 0.2714], ["Si", 0.25, 0.25, 0.2714], ["Si", 0.0, 0.5, 0.2714], ["Si", 0.25, 0.75, 0.2714], ["Si", 0.5, 0.0, 0.2714], ["Si", 0.75, 0.25, 0.2714], ["Si", 0.5, 0.5, 0.2714], ["Si", 0.75, 0.75, 0.2714], ["Si", 0.125, 0.375, 0.2262], ["Si", 0.375, 0.125, 0.2262], ["Si", 0.125, 0.875, 0.2262], ["Si", 0.375, 0.625, 0.2262], ["Si", 0.625, 0.375, 0.2262], ["Si", 0.875, 0.125, 0.2262], ["Si", 0.625, 0.875, 0.2262], ["Si", 0.875, 0.625, 0.2262], ["Si", 0.0, 0.25, 0.1809], ["Si", 0.25, 0.0, 0.1809], ["Si", 0.0, 0.75, 0.1809], ["Si", 0.25, 0.5, 0.1809], ["Si", 0.5, 0.25, 0.1809], ["Si", 0.75, 0.0, 0.1809], ["Si", 0.5, 0.75, 0.1809], ["Si", 0.75, 0.5, 0.1809], ["Si", 0.125, 0.125, 0.1357], ["Si", 0.375, 0.375, 0.1357], ["Si", 0.125, 0.625, 0.1357], ["Si", 0.375, 0.875, 0.1357], ["Si", 0.625, 0.125, 0.1357], ["Si", 0.875, 0.375, 0.1357], ["Si", 0.625, 0.625, 0.1357], ["Si", 0.875, 0.875, 0.1357], ["Si", 0.9954, 0.0099, 0.0857], ["Si", 0.2461, 0.2487, 0.0899], ["Si", 0.0067, 0.4968, 0.0911], ["Si", 0.2436, 0.7533, 0.0876], ["Si", 0.4964, 0.0015, 0.0912], ["Si", 0.7591, 0.2484, 0.0878], ["Si", 0.501, 0.5078, 0.0894], ["Si", 0.7438, 0.7562, 0.0889], ["Si", 0.1387, 0.3832, 0.0426], ["Si", 0.3673, 0.1193, 0.0455], ["Si", 0.1225, 0.8873, 0.0399], ["Si", 0.3762, 0.6335, 0.0421], ["Si", 0.6363, 0.3846, 0.0466], ["Si", 0.8819, 0.1385, 0.0322], ["Si", 0.6199, 0.8908, 0.0423], ["Si", 0.8758, 0.6218, 0.0501], ["Si", 0.014, 0.3011, 0.9857], ["Si", 0.2737, 0.9843, 0.9895], ["Si", 0.9866, 0.7491, 0.0041], ["Si", 0.3003, 0.4692, 0.997], ["Si", 0.499, 0.2569, 0.0114], ["Si", 0.6979, 0.0522, 0.994], ["Si", 0.4777, 0.7825, 0.9971], ["Si", 0.7861, 0.4832, 0.9995], ["N", 0.384, 0.8837, 0.9651], ["O", 0.8651, 0.2345, 0.8148], ["Hf", 0.1376, 0.9066, 0.5609], ["Hf", 0.9958, 0.5478, 0.8377], ["O", 0.378, 0.0207, 0.7695], ["Si", 0.8202, 0.6734, 0.9286], ["Si", 0.5964, 0.4836, 0.6304], ["O", 0.1021, 0.7907, 0.6084], ["O", 0.7566, 0.5578, 0.9528], ["O", 0.7165, 0.2622, 0.5662], ["O", 0.3816, 0.6131, 0.5639], ["Si", 0.3903, 0.8913, 0.9056], ["O", 0.4396, 0.1959, 0.6664], ["Hf", 0.5319, 0.283, 0.5416], ["N", 0.105, 0.0393, 0.6143], ["Si", 0.4668, 0.7031, 0.593], ["Hf", 0.4576, 0.5882, 0.7642], ["Si", 0.6462, 0.9049, 0.5647], ["O", 0.8893, 0.3856, 0.9816], ["O", 0.0313, 0.5141, 0.7693], ["O", 0.2247, 0.2292, 0.7899], ["O", 0.4953, 0.4476, 0.5024], ["N", 0.7186, 0.7506, 0.8946], ["N", 0.1753, 0.585, 0.8707], ["O", 0.3801, 0.7501, 0.6347], ["O", 0.8803, 0.0899, 0.5763], ["O", 0.4596, 0.2867, 0.9024], ["O", 0.9775, 0.2823, 0.6051], ["Si", 0.8636, 0.5237, 0.6534], ["O", 0.2323, 0.4998, 0.6708], ["Si", 0.5751, 0.6865, 0.9096], ["Hf", 0.3511, 0.3506, 0.6838], ["Si", 0.2384, 0.2659, 0.5458], ["N", 0.8244, 0.6745, 0.6655], ["O", 0.7367, 0.9252, 0.5223], ["O", 0.5046, 0.46, 0.6777], ["N", 0.0256, 0.901, 0.9131], ["O", 0.4744, 0.2249, 0.8098], ["Hf", 0.0995, 0.4114, 0.6312], ["Si", 0.1488, 0.9879, 0.8972], ["N", 0.3696, 0.2108, 0.5694], ["O", 0.5282, 0.3996, 0.5939], ["O", 0.9435, 0.5074, 0.6054], ["O", 0.008, 0.2825, 0.7468], ["O", 0.7122, 0.9971, 0.9427], ["O", 0.4029, 0.3591, 0.9904], ["N", 0.731, 0.4389, 0.6536], ["Si", 0.3959, 0.9025, 0.5321], ["O", 0.2641, 0.6145, 0.7624], ["O", 0.7323, 0.1322, 0.6458], ["N", 0.6362, 0.6728, 0.7579], ["O", 0.2066, 0.611, 0.4842], ["O", 0.5822, 0.859, 0.8015], ["Si", 0.5899, 0.8252, 0.741], ["N", 0.592, 0.6381, 0.619], ["N", 0.9876, 0.4719, 0.6859], ["O", 0.0575, 0.7242, 0.8219], ["O", 0.3707, 0.3793, 0.7488], ["Hf", 0.0837, 0.894, 0.6615], ["Si", 0.95, 0.4125, 0.7384], ["O", 0.4676, 0.7714, 0.8899], ["N", 0.8463, 0.3248, 0.4825], ["N", 0.9364, 0.5255, 0.507], ["O", 0.9039, 0.9092, 0.6745], ["O", 0.6776, 0.0813, 0.8472], ["O", 0.0621, 0.376, 0.8494], ["N", 0.0029, 0.938, 0.5099], ["Si", 0.8668, 0.8588, 0.51], ["O", 0.8724, 0.7754, 0.9649], ["N", 0.3093, 0.9661, 0.5715], ["O", 0.2153, 0.0444, 0.9433], ["O", 0.2024, 0.4076, 0.5689], ["O", 0.6283, 0.2134, 0.7266], ["Si", 0.6929, 0.7398, 0.6441], ["Si", 0.7851, 0.1888, 0.8549], ["Si", 0.8016, 0.6051, 0.5177], ["O", 0.8532, 0.733, 0.5391], ["O", 0.8534, 0.8183, 0.4584], ["Hf", 0.3073, 0.501, 0.5199], ["O", 0.0945, 0.3119, 0.9401], ["Si", 0.0169, 0.1444, 0.5886], ["N", 0.0436, 0.7568, 0.7142], ["O", 0.2142, 0.265, 0.6474], ["N", 0.257, 0.9261, 0.691], ["N", 0.8094, 0.5924, 0.8219], ["Hf", 0.5153, 0.0354, 0.8141], ["O", 0.4258, 0.6539, 0.8204], ["O", 0.6356, 0.8163, 0.6853], ["O", 0.6151, 0.9783, 0.7384], ["N", 0.5869, 0.4537, 0.7856], ["N", 0.5861, 0.1608, 0.9781], ["N", 0.6845, 0.6263, 0.4768], ["O", 0.3427, 0.399, 0.8386], ["Hf", 0.1308, 0.5937, 0.7201], ["O", 0.2874, 0.8248, 0.5038], ["O", 0.1402, 0.1131, 0.4639], ["Hf", 0.7357, 0.7658, 0.8225], ["Si", 0.8887, 0.7801, 0.7019], ["O", 0.8723, 0.1224, 0.8914], ["Hf", 0.6502, 0.3826, 0.7186], ["O", 0.0284, 0.036, 0.7736], ["Hf", 0.2556, 0.7138, 0.828], ["O", 0.0959, 0.6779, 0.976], ["O", 0.7358, 0.5117, 0.5531], ["Hf", 0.0066, 0.8639, 0.7818], ["N", 0.2452, 0.857, 0.883], ["Hf", 0.5677, 0.1453, 0.9102], ["Hf", 0.2058, 0.4038, 0.8934], ["O", 0.8403, 0.8086, 0.7529], ["Hf", 0.8505, 0.9444, 0.9003], ["O", 0.1248, 0.0911, 0.8604], ["Hf", 0.1064, 0.725, 0.9139], ["O", 0.868, 0.889, 0.8341], ["O", 0.7181, 0.8452, 0.6064], ["N", 0.4303, 0.8033, 0.7268], ["N", 0.5138, 0.821, 0.557], ["O", 0.1103, 0.1863, 0.5474], ["Si", 0.7436, 0.1332, 0.5929], ["O", 0.5572, 0.6955, 0.963], ["O", 0.4619, 0.9726, 0.6504], ["Si", 0.3487, 0.2995, 0.7968], ["N", 0.4551, 0.015, 0.8799], ["O", 0.2113, 0.8517, 0.78], ["Si", 0.7197, 0.5444, 0.7804], ["Si", 0.3908, 0.8534, 0.6727], ["Hf", 0.5943, 0.0816, 0.6846], ["Hf", 0.8669, 0.3879, 0.5516], ["N", 0.6112, 0.1808, 0.4806], ["O", 0.266, 0.5008, 0.9459], ["O", 0.9424, 0.6309, 0.9002], ["Hf", 0.5378, 0.3962, 0.8568], ["N", 0.8029, 0.4512, 0.7456], ["O", 0.6236, 0.0517, 0.5765], ["O", 0.4588, 0.9944, 0.4975], ["N", 0.2745, 0.3173, 0.4945], ["Si", 0.3117, 0.9081, 0.7458], ["Hf", 0.0499, 0.1923, 0.8069], ["O", 0.5621, 0.5495, 0.8894], ["O", 0.6873, 0.2889, 0.8768], ["Hf", 0.3161, 0.0968, 0.6228]]}, "structure_after_r2scan": {"lattice_angstrom": [[10.88, 0.0, 0.0], [0.0, 10.88, 0.0], [0.0, 0.0, 30.063]], "sites_fractional": [["Si", 0.0331, 0.0096, 0.4583], ["Si", 0.2254, 0.2345, 0.4497], ["Si", 0.9334, 0.4502, 0.459], ["Si", 0.2538, 0.7376, 0.4588], ["Si", 0.528, 0.0603, 0.4572], ["Si", 0.7398, 0.2408, 0.4535], ["Si", 0.564, 0.5265, 0.46], ["Si", 0.7408, 0.735, 0.4374], ["Si", 0.1048, 0.3755, 0.4119], ["Si", 0.3761, 0.1327, 0.4075], ["Si", 0.1272, 0.863, 0.4109], ["Si", 0.3995, 0.6308, 0.4147], ["Si", 0.6318, 0.3763, 0.4071], ["Si", 0.8753, 0.1124, 0.4126], ["Si", 0.6174, 0.8924, 0.4096], ["Si", 0.8719, 0.6029, 0.4016], ["Si", 0.9932, 0.2459, 0.3638], ["Si", 0.2519, 0.9955, 0.364], ["Si", 0.0002, 0.7439, 0.3628], ["Si", 0.2503, 0.5014, 0.3678], ["Si", 0.5, 0.2547, 0.3619], ["Si", 0.753, 0.9988, 0.3625], ["Si", 0.5026, 0.7578, 0.363], ["Si", 0.7442, 0.4931, 0.3573], ["Si", 0.125, 0.125, 0.3167], ["Si", 0.375, 0.375, 0.3167], ["Si", 0.125, 0.625, 0.3167], ["Si", 0.375, 0.875, 0.3167], ["Si", 0.625, 0.125, 0.3167], ["Si", 0.875, 0.375, 0.3167], ["Si", 0.625, 0.625, 0.3167], ["Si", 0.875, 0.875, 0.3167], ["Si", 0.0, 0.0, 0.2714], ["Si", 0.25, 0.25, 0.2714], ["Si", 0.0, 0.5, 0.2714], ["Si", 0.25, 0.75, 0.2714], ["Si", 0.5, 0.0, 0.2714], ["Si", 0.75, 0.25, 0.2714], ["Si", 0.5, 0.5, 0.2714], ["Si", 0.75, 0.75, 0.2714], ["Si", 0.125, 0.375, 0.2262], ["Si", 0.375, 0.125, 0.2262], ["Si", 0.125, 0.875, 0.2262], ["Si", 0.375, 0.625, 0.2262], ["Si", 0.625, 0.375, 0.2262], ["Si", 0.875, 0.125, 0.2262], ["Si", 0.625, 0.875, 0.2262], ["Si", 0.875, 0.625, 0.2262], ["Si", 0.0, 0.25, 0.1809], ["Si", 0.25, 0.0, 0.1809], ["Si", 0.0, 0.75, 0.1809], ["Si", 0.25, 0.5, 0.1809], ["Si", 0.5, 0.25, 0.1809], ["Si", 0.75, 0.0, 0.1809], ["Si", 0.5, 0.75, 0.1809], ["Si", 0.75, 0.5, 0.1809], ["Si", 0.125, 0.125, 0.1357], ["Si", 0.375, 0.375, 0.1357], ["Si", 0.125, 0.625, 0.1357], ["Si", 0.375, 0.875, 0.1357], ["Si", 0.625, 0.125, 0.1357], ["Si", 0.875, 0.375, 0.1357], ["Si", 0.625, 0.625, 0.1357], ["Si", 0.875, 0.875, 0.1357], ["Si", 0.995, 0.0089, 0.0862], ["Si", 0.2468, 0.247, 0.0904], ["Si", 0.0071, 0.4963, 0.0916], ["Si", 0.2432, 0.7518, 0.088], ["Si", 0.4964, 0.0001, 0.0913], ["Si", 0.7589, 0.2483, 0.0882], ["Si", 0.5008, 0.507, 0.0899], ["Si", 0.7437, 0.7558, 0.0897], ["Si", 0.1373, 0.3798, 0.0436], ["Si", 0.3652, 0.1158, 0.0457], ["Si", 0.1206, 0.885, 0.0405], ["Si", 0.3737, 0.6298, 0.0425], ["Si", 0.634, 0.3824, 0.0474], ["Si", 0.8797, 0.1351, 0.0326], ["Si", 0.6197, 0.887, 0.0426], ["Si", 0.8733, 0.6199, 0.0512], ["Si", 0.0107, 0.2951, 0.9885], ["Si", 0.2723, 0.9785, 0.9904], ["Si", 0.9856, 0.745, 0.0052], ["Si", 0.2975, 0.4643, 0.9985], ["Si", 0.4974, 0.2534, 0.0123], ["Si", 0.696, 0.0487, 0.9955], ["Si", 0.4774, 0.7768, 0.9987], ["Si", 0.785, 0.4795, 0.0019], ["N", 0.3822, 0.8769, 0.9668], ["O", 0.863, 0.2263, 0.8158], ["Hf", 0.1332, 0.9021, 0.562], ["Hf", 0.9913, 0.5392, 0.8389], ["O", 0.3683, 0.0103, 0.7735], ["Si", 0.8171, 0.6658, 0.9297], ["Si", 0.5942, 0.4831, 0.6313], ["O", 0.0965, 0.7913, 0.6111], ["O", 0.7535, 0.5522, 0.9548], ["O", 0.7122, 0.2632, 0.5674], ["O", 0.377, 0.6129, 0.5652], ["Si", 0.3883, 0.8822, 0.9071], ["O", 0.4373, 0.1904, 0.6683], ["Hf", 0.5278, 0.283, 0.5412], ["N", 0.1016, 0.0385, 0.6158], ["Si", 0.4622, 0.7026, 0.5944], ["Hf", 0.4532, 0.5825, 0.7636], ["Si", 0.6423, 0.9047, 0.5659], ["O", 0.8889, 0.3838, 0.9838], ["O", 0.0268, 0.5082, 0.7707], ["O", 0.2224, 0.2209, 0.7921], ["O", 0.4952, 0.4513, 0.5035], ["N", 0.715, 0.7421, 0.8958], ["N", 0.1721, 0.5745, 0.8721], ["O", 0.373, 0.7469, 0.636], ["O", 0.8764, 0.0908, 0.5776], ["O", 0.4581, 0.279, 0.9029], ["O", 0.9756, 0.2815, 0.6062], ["Si", 0.8606, 0.5222, 0.6545], ["O", 0.228, 0.496, 0.6723], ["Si", 0.5725, 0.6771, 0.9112], ["Hf", 0.3492, 0.3471, 0.6836], ["Si", 0.2379, 0.2671, 0.5468], ["N", 0.8186, 0.6728, 0.6676], ["O", 0.7327, 0.9267, 0.5235], ["O", 0.5021, 0.4569, 0.6789], ["N", 0.0253, 0.8933, 0.9149], ["O", 0.4726, 0.218, 0.8106], ["Hf", 0.0982, 0.4108, 0.631], ["Si", 0.1479, 0.9793, 0.8983], ["N", 0.3678, 0.2108, 0.5713], ["O", 0.5254, 0.4001, 0.5947], ["O", 0.9417, 0.5078, 0.607], ["O", 0.0085, 0.2772, 0.7479], ["O", 0.7113, 0.9916, 0.9445], ["O", 0.4015, 0.3556, 0.9911], ["N", 0.7282, 0.4373, 0.6547], ["Si", 0.3924, 0.9035, 0.5334], ["O", 0.26, 0.6042, 0.7635], ["O", 0.7275, 0.1331, 0.647], ["N", 0.633, 0.6684, 0.7585], ["O", 0.2041, 0.6133, 0.4856], ["O", 0.5764, 0.8499, 0.8037], ["Si", 0.5847, 0.8208, 0.7428], ["N", 0.5867, 0.639, 0.6218], ["N", 0.9834, 0.4682, 0.6871], ["O", 0.0544, 0.7165, 0.8253], ["O", 0.3667, 0.3678, 0.7487], ["Hf", 0.0768, 0.8964, 0.663], ["Si", 0.9473, 0.406, 0.7392], ["O", 0.4624, 0.7594, 0.892], ["N", 0.8437, 0.3286, 0.4835], ["N", 0.9331, 0.5281, 0.5089], ["O", 0.8982, 0.908, 0.6779], ["O", 0.6737, 0.0746, 0.8475], ["O", 0.0585, 0.368, 0.851], ["N", 0.0004, 0.9413, 0.5116], ["Si", 0.864, 0.8616, 0.5112], ["O", 0.8714, 0.7705, 0.9651], ["N", 0.304, 0.9638, 0.5731], ["O", 0.2144, 0.038, 0.9441], ["O", 0.2009, 0.409, 0.5696], ["O", 0.6281, 0.2045, 0.7274], ["Si", 0.689, 0.7409, 0.6458], ["Si", 0.7822, 0.1798, 0.8555], ["Si", 0.7992, 0.6082, 0.5192], ["O", 0.8506, 0.7365, 0.5409], ["O", 0.8522, 0.8183, 0.4601], ["Hf", 0.3074, 0.5025, 0.5196], ["O", 0.0903, 0.3046, 0.9423], ["Si", 0.0145, 0.1438, 0.5893], ["N", 0.0375, 0.7518, 0.7166], ["O", 0.2114, 0.263, 0.6477], ["N", 0.2496, 0.9183, 0.6938], ["N", 0.805, 0.5865, 0.8223], ["Hf", 0.5118, 0.0279, 0.8148], ["O", 0.424, 0.6453, 0.8205], ["O", 0.6351, 0.8217, 0.6873], ["O", 0.6034, 0.9753, 0.7422], ["N", 0.5831, 0.4487, 0.7855], ["N", 0.585, 0.1566, 0.9792], ["N", 0.682, 0.6302, 0.4784], ["O", 0.3416, 0.3918, 0.8389], ["Hf", 0.1255, 0.5888, 0.7212], ["O", 0.2846, 0.8261, 0.5049], ["O", 0.1415, 0.1141, 0.4663], ["Hf", 0.7324, 0.7603, 0.8231], ["Si", 0.8837, 0.7775, 0.7042], ["O", 0.8685, 0.1122, 0.8921], ["Hf", 0.6478, 0.3734, 0.7188], ["O", 0.027, 0.0266, 0.7755], ["Hf", 0.2536, 0.7021, 0.8299], ["O", 0.0939, 0.6724, 0.9773], ["O", 0.7345, 0.5152, 0.5553], ["Hf", 0.0039, 0.8553, 0.7842], ["N", 0.2435, 0.8486, 0.8842], ["Hf", 0.5667, 0.1378, 0.9112], ["Hf", 0.2026, 0.3937, 0.8952], ["O", 0.8348, 0.8047, 0.7554], ["Hf", 0.8498, 0.9347, 0.9027], ["O", 0.1221, 0.0833, 0.8618], ["Hf", 0.1031, 0.7157, 0.9151], ["O", 0.8661, 0.8795, 0.8367], ["O", 0.714, 0.8454, 0.6079], ["N", 0.4256, 0.7972, 0.7284], ["N", 0.5092, 0.8214, 0.559], ["O", 0.1105, 0.1867, 0.5492], ["Si", 0.7394, 0.1344, 0.594], ["O", 0.5552, 0.6875, 0.9647], ["O", 0.4545, 0.968, 0.6525], ["Si", 0.3465, 0.2917, 0.7973], ["N", 0.4554, 0.0049, 0.8815], ["O", 0.2063, 0.8394, 0.7821], ["Si", 0.7157, 0.5391, 0.7801], ["Si", 0.3833, 0.8491, 0.6743], ["Hf", 0.5916, 0.0729, 0.6856], ["Hf", 0.863, 0.3889, 0.552], ["N", 0.6094, 0.182, 0.482], ["O", 0.2608, 0.4941, 0.9471], ["O", 0.9386, 0.6218, 0.9016], ["Hf", 0.5361, 0.388, 0.8573], ["N", 0.7996, 0.4422, 0.7467], ["O", 0.6194, 0.051, 0.5786], ["O", 0.4583, 0.9962, 0.4998], ["N", 0.2776, 0.3167, 0.4958], ["Si", 0.3046, 0.8994, 0.748], ["Hf", 0.0476, 0.1842, 0.8079], ["O", 0.5606, 0.5398, 0.8909], ["O", 0.6862, 0.2817, 0.8777], ["Hf", 0.3125, 0.0958, 0.6229]]}, "definitions": "The barrier for holes is the channel's valence edge less the insulator's, and that for electrons is the insulator's conduction edge less the channel's. By our own rule, the glass's valence edge passes over one filled level for every 20 anions, which in oxides usually puts it 0.2 to 0.7 eV under the highest, and with nitrogen can put it further. Its conduction edge passes over up to as many empty levels that are spread over fewer than ten atoms.", "run_times": ["r²SCAN and HSE06 on the channel's crystal in our DFT code (8 atoms): 26 s on 16 vCPUs (Intel Xeon).", "melt, quench and vibrations of the glass with PET-MAD, 6 runs (115 atoms): 854 to 1,051 s each on 4 vCPUs (Intel Xeon).", "r²SCAN relaxation of the glass in our DFT code, 6 runs (115 atoms): 236 to 653 s each on 16 vCPUs (AMD EPYC, Intel Xeon).", "levels of the glass in our DFT code, once with HSE06 and twice with dielectric-dependent PBE0, 6 runs (115 atoms): 371 to 862 s each on 16 vCPUs (AMD EPYC, Intel Xeon).", "melt and quench of the insulator on the channel with PET-MAD, 10 runs (228 atoms): 1,115 to 1,429 s each on 16 vCPUs (AMD EPYC).", "r²SCAN relaxation of the stack in our DFT code, 10 runs (228 atoms): 126 to 546 s each on 16 vCPUs (AMD EPYC, Intel Xeon)."]}